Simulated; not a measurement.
{"material": "amorphous SiO₂/largely crystalline HfO₂ with an oxide layer of 50% La and 50% Lu, at 10.9×10¹⁴ cations/cm²", "family": "thinner and thicker dipole layers between amorphous silica and largely crystalline hafnia", "design": {"dopant": "La", "codopant": "Lu", "share": 50, "cations": 12}, "added_cations_1e14_per_cm2": {"La": 5.44, "Lu": 5.44}, "method": "Learned potentials made this structure. NEP89 quenched the two films, and PET-MAD relaxed them, and then, with every mass set to 25 u, melted the middle of the stack at 5000 K, held it at 3200 K for 4.5 ps, cooled it to 1400 K in 9 ps and then to 100 K, and relaxed it. r²SCAN at 500 eV (PAW, Γ point, dipole correction) then relaxed it for up to 12 steps, towards 0.12 eV/Å. Atoms tagged 0 stayed where the potentials put them, and those tagged 2 moved as one body. The undoped stacks' and crystalline oxides' values were calculated beforehand in the DFT code, with the same PAW files. A threshold shift is the vacuum step of a blank, which is the same stack with a layer of HfO₂, less this stack's. The blank's layer has as many cations as this one. What HSE06 adds to the blank is taken from a blank with eight. No cell was tested for whether bonds still join the silica to the hafnia.", "check_against_measurements": "At this dose the method failed its check. With La, Al and Y, mean shifts from the blank were 0.37 V off, where predicting no shift gives 0.29, though the three came out in the measured order. From the stack with no layer, which wasn't the check's zero, they were 0.20 V off. The measured values were interpolated or scaled from other doses, and the other elements and quantities are unchecked at this one. Measured with La alone, in other stacks: −55 mV for each 10¹⁴/cm² (Suarez-Segovia et al., IEEE Electron Device Letters), and −0.35 V from a cap of unknown dose (Sato et al., VLSI Symposium 2008). No measured shift was compared for Lu.", "limits": "There is no silicon channel, gate metal or fixed charge, and the layer was put at the interface by hand. The potentials have no explicit long-range electrostatics. PET-MAD's energies favour large dipoles more than r²SCAN's do, so it probably exaggerates differences between layers. The slab's free faces can set its gap. The melt's height is fixed by an assumed volume for each oxide, which the added thickness mostly repeats.", "note": "This is one small glass. Its step scatters from glass to glass by 0.6 to 1.2 V, depending on the layer, so only the mean of many is a prediction. A state's shares are as the DFT code divides it among the atoms, and another division would give other shares.", "zero_of_the_shifts": "The blank only adds HfO₂ to HfO₂, which should shift nothing, yet its vacuum step lies 0.41 ± 0.05 V from that of the stack with no layer, for an unknown cause. So the zero of these shifts is unsure by about that much, and those from the blank were mostly more negative than the measured ones.", "threshold_shift_of_all_cells_V": {"mean": -0.626, "standard_error": 0.07, "cells": 127, "mean_from_the_stack_with_no_layer": -0.213}, "r2SCAN": {"vacuum_step_hafnia_less_silica_eV": 0.529, "slab_gap_eV": 3.44, "highest_filled_state_shares": {"O": 0.95, "Si": 0.0, "Hf": 0.04, "Lu": 0.0, "La": 0.0}, "lowest_empty_state_shares": {"O": 0.62, "Si": 0.14, "Hf": 0.01, "Lu": 0.09, "La": 0.14}, "threshold_shift_V": -2.616, "largest_force_left_eV_per_angstrom": 0.218, "dopants": {"La": {"effective_coordination_number": 5.34, "oxygen_bond_angstrom": 2.438, "share_of_its_oxygens_on_Si": 0.17, "share_of_its_oxygens_on_Hf": 0.52}, "Lu": {"effective_coordination_number": 5.23, "oxygen_bond_angstrom": 2.176, "share_of_its_oxygens_on_Si": 0.13, "share_of_its_oxygens_on_Hf": 0.61}}, "Si_O_Si_bridges": 44, "oxygens_on_one_Si": 8, "O_O_bonds": 0}, "structure_from_the_learned_potentials": {"cell_angstrom": [10.5, 10.5, 31.0], "elements": "O O Si O Si O O O O O Si Si O O O O O O O Si O O Si O O O O O Si O O O O Si O Si O Si O O Si O O O Si O O O Si O Si Si Si Si Si O O O O O O O O O Si Si Si Si O Si O Si O O O Hf O O O O O O O Hf Hf O O O O O Hf Hf O O O O O O Hf Hf O O Hf O Hf O O Hf Hf O Hf Hf O O Hf O Hf O O Hf O O O O O O Hf O Hf O O Hf O O O Hf O Hf Hf O O Hf Hf O O O O O O O Lu Lu O O O Lu Lu O O La O Lu O O O Lu O La La La La O O La", "tags": "111011001000011111000100110010101011101010011011010000000011000001111111212212121112222111212211112111111221122112221222212122221122111211222112111111111111111111111111111111", "positions_angstrom": [[2.229, 4.17, 12.639], [10.097, 4.742, 9.666], [1.325, 0.703, 9.521], [2.556, 7.418, 8.916], [7.794, 1.899, 12.564], [6.541, 1.437, 15.548], [2.048, 0.667, 8.089], [3.734, 3.728, 6.155], [1.326, 9.642, 10.028], [0.396, 8.59, 7.871], [4.088, 7.032, 8.565], [5.14, 9.681, 7.036], [4.251, 5.845, 7.478], [3.714, 10.287, 11.83], [7.595, 6.823, 17.994], [6.659, 3.116, 12.57], [0.123, 7.355, 10.027], [8.371, 6.482, 11.039], [7.866, 5.01, 7.766], [4.957, 4.532, 6.84], [5.914, 10.472, 8.238], [8.186, 0.039, 9.515], [1.022, 4.642, 8.729], [4.654, 8.32, 7.775], [4.734, 2.236, 10.968], [6.787, 8.671, 10.457], [7.579, 8.41, 8.067], [7.849, 2.363, 8.505], [7.792, 2.486, 15.477], [9.134, 9.117, 5.994], [8.582, 2.186, 13.989], [1.551, 3.405, 7.817], [6.795, 4.044, 10.17], [1.189, 8.236, 9.219], [3.703, 3.83, 14.878], [9.891, 6.063, 10.637], [5.909, 6.957, 12.206], [7.139, 3.821, 8.585], [3.096, 6.515, 11.829], [9.204, 5.132, 5.623], [1.934, 5.338, 11.604], [6.347, 9.361, 5.961], [3.873, 10.435, 6.363], [2.063, 4.918, 9.994], [7.332, 7.662, 11.618], [7.524, 7.031, 5.88], [4.848, 4.707, 11.775], [7.132, 0.476, 12.615], [2.306, 0.413, 6.505], [2.204, 1.587, 10.555], [7.704, 5.474, 6.218], [7.001, 9.549, 9.061], [0.225, 5.644, 6.011], [2.143, 3.384, 6.275], [7.676, 8.526, 6.441], [5.615, 3.677, 8.056], [6.231, 4.824, 5.811], [2.024, 1.841, 5.772], [4.906, 6.625, 9.868], [10.361, 1.408, 9.351], [0.423, 7.21, 5.555], [0.58, 5.734, 7.604], [1.295, 9.807, 5.839], [1.266, 4.502, 5.446], [0.193, 8.676, 6.279], [4.657, 6.282, 11.406], [5.752, 3.454, 11.26], [8.763, 1.524, 9.633], [8.043, 8.212, 12.969], [3.478, 1.324, 11.554], [3.043, 1.827, 13.104], [2.552, 3.204, 13.926], [9.227, 6.886, 23.719], [7.502, 2.969, 21.77], [7.478, 9.639, 25.493], [5.73, 8.35, 25.113], [4.011, 0.24, 21.85], [2.232, 4.366, 23.53], [7.468, 8.249, 21.496], [3.982, 1.956, 25.552], [7.539, 5.508, 21.805], [5.258, 6.737, 15.495], [5.74, 5.489, 19.929], [9.234, 3.107, 25.117], [0.479, 0.522, 24.019], [5.736, 4.358, 23.533], [0.483, 1.956, 25.546], [5.683, 7.964, 19.675], [0.421, 0.235, 21.779], [6.617, 9.463, 16.75], [9.228, 8.351, 25.112], [9.243, 9.415, 21.376], [3.975, 9.64, 25.487], [7.479, 7.198, 25.54], [3.986, 5.487, 21.834], [2.066, 8.005, 19.689], [3.925, 8.22, 21.494], [9.05, 2.776, 19.755], [7.479, 5.767, 24.013], [7.48, 1.549, 20.314], [9.039, 0.145, 19.712], [0.402, 5.523, 21.91], [5.689, 9.321, 21.361], [0.501, 3.043, 21.502], [2.206, 9.376, 21.403], [3.977, 7.2, 25.539], [3.98, 4.395, 25.485], [2.282, 4.058, 21.418], [4.958, 0.198, 16.436], [0.475, 9.641, 25.484], [3.978, 5.769, 24.013], [7.434, 6.745, 20.091], [0.481, 8.217, 21.732], [7.484, 1.954, 25.554], [3.98, 0.522, 24.025], [0.481, 4.397, 25.481], [3.913, 6.683, 20.061], [5.733, 9.609, 23.535], [2.23, 6.888, 23.715], [5.734, 3.104, 25.12], [2.232, 1.636, 23.731], [4.037, 2.952, 21.668], [5.729, 6.882, 23.723], [2.141, 5.489, 20.006], [2.227, 9.612, 23.529], [9.232, 4.361, 23.53], [2.232, 3.108, 25.115], [5.733, 1.633, 23.738], [4.127, 1.534, 20.154], [9.298, 5.466, 19.78], [9.23, 1.637, 23.733], [7.481, 0.519, 24.026], [3.919, 9.089, 17.226], [9.128, 9.719, 15.132], [5.831, 2.729, 19.861], [2.228, 8.352, 25.109], [7.548, 0.262, 21.899], [5.754, 4.124, 21.42], [0.479, 5.771, 24.008], [7.484, 4.395, 25.488], [9.224, 9.612, 23.533], [9.231, 4.102, 21.377], [0.487, 6.774, 20.338], [0.48, 7.201, 25.535], [5.821, 0.216, 19.933], [2.335, 0.252, 19.923], [8.96, 2.276, 16.566], [0.979, 5.197, 17.32], [0.39, 5.824, 11.949], [1.282, 2.943, 14.859], [2.34, 10.421, 17.846], [0.415, 1.592, 19.939], [3.789, 6.402, 18.026], [7.401, 4.059, 15.59], [4.106, 1.359, 17.975], [5.534, 7.59, 17.384], [3.096, 9.946, 13.86], [2.474, 2.85, 19.708], [8.625, 2.099, 11.162], [8.864, 8.943, 17.567], [4.994, 9.775, 14.601], [7.092, 9.814, 14.317], [2.881, 0.549, 15.708], [1.531, 8.526, 14.375], [9.797, 7.006, 16.018], [9.994, 8.031, 14.253], [1.038, 1.7, 17.729], [5.645, 5.035, 14.415], [1.95, 7.325, 16.733], [9.189, 5.013, 17.266], [0.226, 1.059, 15.628], [9.349, 7.989, 19.767], [0.685, 9.266, 17.228], [2.561, 3.537, 17.447]]}, "structure_after_r2SCAN": {"cell_angstrom": [10.5, 10.5, 31.0], "elements": "O O Si O Si O O O O O Si Si O O O O O O O Si O O Si O O O O O Si O O O O Si O Si O Si O O Si O O O Si O O O Si O Si Si Si Si Si O O O O O O O O O Si Si Si Si O Si O Si O O O Hf O O O O O O O Hf Hf O O O O O Hf Hf O O O O O O Hf Hf O O Hf O Hf O O Hf Hf O Hf Hf O O Hf O Hf O O Hf O O O O O O Hf O Hf O O Hf O O O Hf O Hf Hf O O Hf Hf O O O O O O O Lu Lu O O O Lu Lu O O La O Lu O O O Lu O La La La La O O La", "tags": "111011001000011111000100110010101011101010011011010000000011000001111111212212121112222111212211112111111221122112221222212122221122111211222112111111111111111111111111111111", "positions_angstrom": [[2.143, 4.248, 12.63], [10.116, 4.67, 9.639], [1.311, 0.71, 9.515], [2.556, 7.418, 8.916], [7.832, 1.683, 12.514], [6.613, 1.635, 15.426], [2.048, 0.667, 8.089], [3.734, 3.728, 6.155], [1.306, 9.645, 10.027], [0.396, 8.59, 7.871], [4.088, 7.032, 8.565], [5.14, 9.681, 7.036], [4.251, 5.845, 7.478], [3.735, 10.379, 11.648], [7.973, 6.638, 17.603], [6.626, 2.865, 12.514], [0.109, 7.33, 9.967], [8.304, 6.342, 10.72], [7.866, 5.01, 7.766], [4.957, 4.532, 6.84], [5.914, 10.472, 8.238], [8.214, 0.008, 9.46], [1.022, 4.642, 8.729], [4.654, 8.32, 7.775], [4.726, 2.269, 10.733], [6.762, 8.641, 10.408], [7.579, 8.41, 8.067], [7.849, 2.363, 8.505], [7.992, 2.452, 15.29], [9.134, 9.117, 5.994], [8.735, 2.101, 13.817], [1.551, 3.405, 7.817], [6.826, 4.039, 10.171], [1.189, 8.236, 9.219], [3.837, 4.09, 14.723], [9.875, 6.025, 10.542], [5.992, 6.902, 12.108], [7.139, 3.821, 8.585], [3.155, 6.5, 11.781], [9.204, 5.132, 5.623], [1.931, 5.392, 11.575], [6.347, 9.361, 5.961], [3.873, 10.435, 6.363], [2.065, 4.953, 9.973], [7.401, 7.542, 11.431], [7.524, 7.031, 5.88], [4.917, 4.651, 11.797], [7.364, 0.195, 12.619], [2.306, 0.413, 6.505], [2.136, 1.647, 10.54], [7.704, 5.474, 6.218], [7.001, 9.549, 9.061], [0.225, 5.644, 6.011], [2.143, 3.384, 6.275], [7.676, 8.526, 6.441], [5.615, 3.677, 8.056], [6.231, 4.824, 5.811], [2.024, 1.841, 5.772], [4.921, 6.549, 9.829], [10.356, 1.394, 9.27], [0.423, 7.21, 5.555], [0.58, 5.734, 7.604], [1.295, 9.807, 5.839], [1.266, 4.502, 5.446], [0.193, 8.676, 6.279], [4.71, 6.208, 11.374], [5.785, 3.38, 11.225], [8.769, 1.499, 9.591], [8.349, 7.963, 12.652], [3.493, 1.424, 11.449], [3.246, 2.026, 12.966], [2.703, 3.314, 13.853], [9.665, 6.546, 23.288], [7.911, 2.64, 21.376], [7.916, 9.299, 25.062], [6.168, 8.01, 24.682], [4.456, -0.103, 21.433], [2.67, 4.026, 23.098], [7.898, 7.929, 21.072], [4.42, 1.616, 25.121], [7.946, 5.183, 21.397], [6.449, 7.058, 14.98], [6.168, 5.181, 19.497], [9.672, 2.767, 24.686], [0.917, 0.182, 23.588], [6.174, 4.018, 23.102], [0.921, 1.616, 25.115], [6.098, 7.68, 19.258], [0.846, -0.133, 21.379], [6.966, 9.49, 16.446], [9.666, 8.011, 24.68], [9.693, 9.046, 20.952], [4.413, 9.3, 25.056], [7.917, 6.858, 25.109], [4.435, 5.176, 21.406], [2.52, 7.611, 19.148], [4.341, 7.873, 21.04], [9.483, 2.432, 19.408], [7.917, 5.427, 23.582], [7.895, 1.238, 19.917], [9.45, -0.203, 19.301], [0.876, 5.203, 21.417], [6.111, 9.018, 20.942], [0.915, 2.726, 21.163], [2.629, 9.008, 20.972], [4.415, 6.86, 25.108], [4.418, 4.056, 25.054], [2.711, 3.736, 21.039], [5.307, 0.178, 16.088], [0.913, 9.301, 25.053], [4.416, 5.429, 23.582], [7.858, 6.436, 19.697], [0.949, 7.839, 21.197], [7.922, 1.614, 25.123], [4.418, 0.182, 23.594], [0.919, 4.057, 25.05], [4.37, 6.352, 19.613], [6.171, 9.269, 23.104], [2.668, 6.549, 23.284], [6.172, 2.764, 24.689], [2.67, 1.296, 23.3], [4.474, 2.63, 21.282], [6.167, 6.542, 23.292], [2.692, 5.082, 19.536], [2.665, 9.272, 23.098], [9.67, 4.021, 23.099], [2.67, 2.768, 24.684], [6.171, 1.293, 23.307], [4.542, 1.228, 19.78], [9.63, 5.138, 19.382], [9.668, 1.297, 23.302], [7.919, 0.179, 23.595], [4.261, 8.937, 16.81], [9.447, 9.486, 14.808], [6.25, 2.421, 19.456], [2.666, 8.012, 24.678], [7.967, -0.076, 21.466], [6.181, 3.812, 21.003], [0.917, 5.431, 23.576], [7.922, 4.055, 25.057], [9.662, 9.272, 23.102], [9.643, 3.773, 20.977], [0.941, 6.362, 19.768], [0.918, 6.861, 25.104], [6.229, -0.094, 19.501], [2.758, -0.097, 19.535], [9.158, 2.181, 16.358], [1.238, 5.271, 17.423], [0.365, 5.887, 11.89], [1.52, 2.969, 14.873], [2.682, 10.257, 17.443], [0.828, 1.266, 19.634], [4.328, 6.122, 17.444], [7.726, 4.066, 15.301], [4.404, 1.222, 17.623], [5.951, 7.555, 17.032], [3.36, 9.754, 13.657], [2.84, 2.48, 19.4], [8.627, 2.022, 11.112], [9.255, 8.75, 17.253], [5.282, 9.72, 14.297], [7.334, 9.203, 14.181], [3.092, 0.458, 15.355], [1.913, 8.227, 14.098], [10.219, 6.774, 15.635], [10.368, 7.818, 13.908], [1.324, 1.528, 17.436], [5.958, 5.085, 14.327], [2.278, 7.153, 16.438], [9.497, 4.908, 16.901], [0.429, 0.966, 15.406], [9.79, 7.642, 19.336], [1.002, 9.14, 16.866], [2.806, 3.464, 17.297]]}, "run_times": ["melt and quench of 2 cells with the learned potential PET-MAD, 64 runs (174 atoms): 2,757 to 5,370 s each on 4 vCPUs (AMD EPYC, Intel Xeon).", "r²SCAN relaxation, 128 runs (174 atoms): 119 to 1,285 s each on 16 vCPUs (AMD EPYC, Intel Xeon).", "HSE06 single point, 3 runs (174 atoms): 583 to 1,109 s each on 16 vCPUs (AMD EPYC, Intel Xeon)."]}